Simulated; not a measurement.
{"molecule": "SeF3", "what": "The cross section and rate for the ionisation of selenium trifluoride by electrons, with its polarisability, in the gas", "formula": "F3Se", "about": "Each species is calculated as one molecule in vacuum, in its lowest form found. Molecules are chosen to fill series, and some have never been made.", "series": ["The ions of MF3, in the gas", "The ions of SeX3, in the gas", "The ions of SeFₙ, in the gas"], "method": {"structure": "The lowest form found of the neutral, a doublet, from starts that the learned potential OrbMol-v2 proposed. It was relaxed in ωB97X-D3(BJ), in PySCF.", "cross_section": "The binary-encounter-Bethe (BEB) model of Kim and Rudd (Phys. Rev. A 50, 3954), a formula with no fitted constant, on the binding and kinetic energies of Hartree–Fock orbitals from PySCF 2.15.1. Those are in def2-TZVP. The level with the largest share (95%) of the orbital that ωB97X-D3(BJ)'s ion lacks is moved to ωB97M-V's vertical ionisation energy, as is any that lies above that, and the others keep Hartree–Fock's energies, which are often too deep. The rates depend strongly on those levels, so they're rougher than the peak. It's the total over all the ions that a collision gives, but leaves out excitation followed by autoionisation. Orbitals of like energies are listed together. Atoms beyond Ne have that basis uncontracted, and SBKJC core potentials, after Huo and Kim (Chem. Phys. Lett. 319, 576). Ionisation from those cores is left out.", "on_G₀W₀'s_levels": "The same sum, on ωB97X-D3(BJ)'s orbitals in that basis, with their binding energies from PySCF's G₀W₀ (density-fitted, by analytic continuation), and with no level moved. Each estimates a band of the photoelectron spectrum, without spin–orbit coupling, though beyond about 20 eV a real band often breaks up into satellites. Levels that DFT puts deeper than 40 eV only keep DFT's energies, and are marked so. A level's make-up is Löwdin's, in the free atoms' orbitals. Each spin has levels of its own, which only roughly stand for the ion's multiplets.", "dipole_and_polarisability": "ωB97M-V without its VV10 term, in PySCF, with all electrons in x2c-TZVPPall and diffuse functions. The polarisability is the electronic part alone, from the dipole in small static fields."}, "checks_against_measurements": ["On 13 measured peak cross sections of main-group molecules (etchants, CO2 and halides of Si, Ga, Ge and Sn), BEB on Hartree–Fock's levels is off by a mean of 1.54 Å² (20.6%), and it misses the limits that were set beforehand (20% in values, 50% in their differences, and 85% of those with the right sign). Its mean signed error is -9.8%, and its largest is 3.71 Å². Its differences between related molecules are 38% off, and 10 of the 11 that are clearly not zero have the right sign. On those 13, BEB on G₀W₀'s levels is off by 22.7%, and misses the limits too. On 7 more (alcohols, oxides of nitrogen and C2H2), which are too few to judge, the two are off by 12.5% and 20.6%, or 16.1% and 19.5% with a rough value for SiMe4.", "The rates, and the cross sections away from the peak, aren't checked.", "On 240 measured photoelectron bands up to 20 eV, of 50 small closed-shell molecules with no metal (matched in order), G₀W₀ is off by a mean of 0.24 eV (1.6%) and at most 1.0 eV, which passes the limit of 3% that was set beforehand. On 58 measured first bands of closed shells, many with heavy atoms, G₀W₀ is off by a mean of 0.15 eV (1.3%) and at most 0.5 eV, which passes the limit of 3% that was set beforehand. Radicals' aren't checked.", "On 16 measured polarisabilities (of hydrides, halides, three metallocenes and OsO4), ωB97M-V is off by a mean of 0.31 Å³ (3.6%), which passes the limit of 6% that was set beforehand, as do its trends. It had no case like this one, so this counts as unchecked."], "vertical_ionisation_energy_eV": {"ωB97M-V": 11.22, "PBE0-D3(BJ)": 11.24, "r²SCAN-D4": 11.01, "B2GP-PLYP-D3(BJ)": 11.15, "CCSD(T)": 11.13}, "Hartree–Fock_orbitals_[binding_eV,kinetic_eV,electrons]": [[12.9, 44.4, 1, "moved to the ionisation energy"], [14.0, 65.0, 1], [14.9, 71.5, 1], [17.1, 83.7, 4], [17.2, 87.7, 2], [18.2, 81.9, 2], [19.2, 78.3, 3], [20.1, 66.7, 2], [20.8, 70.3, 3], [26.4, 45.4, 1], [28.2, 41.6, 1], [42.7, 103.2, 4], [45.1, 96.1, 2], [715.9, 1013.4, 6]], "BEB_cross_section_Å²": {"12 eV": 0.0315, "15 eV": 0.178, "20 eV": 0.747, "30 eV": 2.52, "50 eV": 4.55, "70 eV": 5.42, "100 eV": 5.82, "200 eV": 5.31, "500 eV": 3.49, "1000 eV": 2.22}, "its_peak": {"eV": 110, "Å²": 5.84}, "BEB_rate_coefficient_for_Maxwellian_electrons_m³_per_s": {"kT = 2 eV": {"value": 2.9e-17, "with_the_methods'_highest_and_lowest_ionisation_energies": [2.9e-17, 3.2e-17]}, "kT = 3 eV": {"value": 3.4e-16, "with_the_methods'_highest_and_lowest_ionisation_energies": [3.3e-16, 3.6e-16]}, "kT = 5 eV": {"value": 3.2e-15, "with_the_methods'_highest_and_lowest_ionisation_energies": [3.2e-15, 3.3e-15]}, "kT = 10 eV": {"value": 2.4e-14, "with_the_methods'_highest_and_lowest_ionisation_energies": [2.4e-14, 2.5e-14]}}, "on_G₀W₀'s_levels": {"G₀W₀_levels_[binding_eV,kinetic_eV,electrons,make-up]": [[11.3, 50.3, 1, "64% Se 4p, 34% F 2p"], [13.1, 75.4, 1, "71% F 2p"], [13.6, 78.3, 1, "76% F 2p"], [14.7, 91.9, 2, "100% F 2p"], [15.0, 83.2, 3, "97% F 2p"], [15.2, 86.1, 1, "97% F 2p"], [15.6, 83.3, 2, "96% F 2p"], [16.7, 80.5, 2, "98% F 2p"], [17.1, 68.3, 1, "81% F 2p"], [18.0, 64.5, 2, "72% F 2p, 23% Se 4p"], [18.5, 68.6, 3, "74% F 2p"], [23.9, 46.5, 1, "54% Se 4s, 29% F 2p"], [24.8, 44.9, 1, "58% Se 4s, 24% F 2p"], [36.5, 103.7, 4, "90% F 2s"], [38.7, 92.6, 2, "80% F 2s"], [674.2, 1012.9, 6, "100% F 1s", "DFT's"]], "BEB_cross_section_Å²": {"12 eV": 0.0254, "15 eV": 0.215, "20 eV": 1.28, "30 eV": 3.42, "50 eV": 5.71, "70 eV": 6.62, "100 eV": 6.98, "200 eV": 6.25, "500 eV": 4.05, "1000 eV": 2.56}, "its_peak": {"eV": 104, "Å²": 6.99}, "BEB_rate_coefficient_for_Maxwellian_electrons_m³_per_s": {"kT = 2 eV": 4e-17, "kT = 3 eV": 4.9e-16, "kT = 5 eV": 4.7e-15, "kT = 10 eV": 3.3e-14}, "agreement": "Its first level, at 11.30 eV, is 1% above ωB97M-V's vertical ionisation energy. Its peak is 20% above that on Hartree–Fock's levels, and its rate at kT = 3 eV is 47% above theirs."}, "in_ωB97M-V": {"dipole_moment_D": 1.63, "mean_polarisability_Å³": 4.75}, "atoms_in_ωB97X-D3(BJ)_Å": "Se 0.000 0.000 0.000; F -1.280 0.652 -0.918; F 0.777 -0.377 -1.572; F -0.726 0.856 1.399", "run_times": ["ωB97X-D3(BJ) relaxations of a neutral species, with its vibrations, and its single points in four functionals and with spin–orbit coupling, and its ions at that structure, its Hartree–Fock orbitals and its dipole in small fields, in PySCF (4 atoms): 272 s on 4 vCPUs (AMD EPYC).", "ωB97X-D3(BJ) single points of a neutral and its cation, with the neutral's Hartree–Fock orbitals and G0W0 levels, in PySCF (4 atoms): 43 s on 4 vCPUs (AMD EPYC)."]}